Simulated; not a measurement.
{"formula": "C10H32CuN2O14P4", "space_group": "P-1", "property": "Bader charges", "method": {"name": "r²SCAN+rVV10, with Bader's analysis of the density", "program": "our DFT code", "known_error": "In our tests on over 100 crystals, our DFT code's and VASP's mean charges of an element differed by 0.01 e in the median, and by about 0.3 e at most, in perchlorates, where our DFT code's match a calculation with all the electrons."}, "notes": ["Sites are numbered by element in the order of the structure's list, and are given only where an element's atoms differ by 0.05 e or more.", "A Bader charge is not an oxidation state: in a salt it's usually smaller, and in an alloy it also counts how the atoms share the space.", "Our own script averages the atoms' charges, and gives any maximum of the density on a bond between two like atoms of a non-metal or metalloid to those atoms.", "The remaining notes are on the crystal's structure and ground state.", "r²SCAN binds monovalent Cu in oxides too weakly against divalent Cu and the metal, by about 0.1 eV for each Cu atom in our test against measurement. So it makes Cu₂O unstable against CuO and Cu, though the real one is stable.", "Without a U, the gap in r²SCAN+rVV10 of a compound with moments on an open d shell can be several times too narrow.", "r²SCAN+rVV10 can choose the wrong magnetic order, or give one to a crystal that really has none."], "caution": "The crystal's structure or ground state is in some doubt; see the notes after the results.", "values": {"mean_charges_e": {"N": -1.15, "H": 0.26, "Cu": 1.33, "C": -0.16, "P": 3.64, "O": -1.46}, "charges_of_unlike_sites_e": {"H1": -0.01, "H2": 0.04, "H3": 0.68, "H4": 0.67, "H5": -0.01, "H6": 0.01, "H7": 0.0, "H8": 0.03, "H9": 0.04, "H10": 0.6, "H11": 0.52, "H12": 0.5, "H13": 0.51, "H14": 0.01, "H15": 0.63, "H16": -0.01, "C1": 0.0, "C2": -0.86, "C3": 0.05, "C4": 0.02, "C5": -0.02, "O1": -1.49, "O2": -1.48, "O3": -1.53, "O4": -1.53, "O5": -1.48, "O6": -1.47, "O7": -1.22}, "mean_basin_volumes_Å3": {"N": 11.5, "H": 4.8, "Cu": 9.8, "C": 8.7, "P": 3.4, "O": 16.6}}, "structure": {"cell": {"a": 5.522, "b": 9.95, "c": 10.487, "alpha": 67.74, "beta": 85.84, "gamma": 87.91}, "sites": [["N", "2i", 0.4609, 0.1561, 0.1745], ["H", "2i", 0.0094, 0.3607, 0.4876], ["H", "2i", 0.0088, 0.3554, 0.2607], ["H", "2i", 0.1847, 0.9205, 0.4772], ["H", "2i", 0.2306, 0.5172, 0.9501], ["H", "2i", 0.2314, 0.4898, 0.3974], ["H", "2i", 0.2659, 0.4215, 0.6505], ["H", "2i", 0.2621, 0.1654, 0.4574], ["H", "2i", 0.2821, 0.2364, 0.6748], ["H", "2i", 0.293, 0.4232, 0.1811], ["H", "2i", 0.3287, 0.8344, 0.2142], ["H", "2i", 0.4246, 0.7664, 0.8966], ["H", "2i", 0.4561, 0.8755, 0.733], ["H", "2i", 0.4628, 0.0655, 0.1478], ["H", "2i", 0.5032, 0.285, 0.3812], ["H", "2i", 0.4496, 0.1441, 0.8909], ["H", "2i", 0.523, 0.3537, 0.5824], ["Cu", "1a", 0, 0, 0], ["C", "2i", 0.1998, 0.3251, 0.2518], ["C", "2i", 0.2073, 0.2111, 0.1862], ["C", "2i", 0.206, 0.3763, 0.4672], ["C", "2i", 0.3048, 0.2786, 0.393], ["C", "2i", 0.3256, 0.3457, 0.6014], ["P", "2i", 0.0104, 0.0529, 0.2853], ["P", "2i", 0.1001, 0.2953, 0.0107], ["O", "2i", 0.0928, 0.9981, 0.8182], ["O", "2i", 0.151, 0.1884, 0.9399], ["O", "2i", 0.1589, 0.6573, 0.9752], ["O", "2i", 0.1824, 0.9032, 0.6284], ["O", "2i", 0.1868, 0.9327, 0.376], ["O", "2i", 0.2754, 0.4255, 0.9329], ["O", "2i", 0.3907, 0.8965, 0.1231]], "relaxed_in": "r²SCAN+rVV10", "starting_structure": "a measured one from the Crystallography Open Database"}, "ground_state": {"method": "r²SCAN+rVV10", "program": "our DFT code", "energy_above_hull_meV_per_atom": 82, "magnetic_order": "ferromagnetic", "kind_of_order_is_decided_in_this_method": false}, "notes_on_the_results": {"notes": ["The basins leave out 3% of the cell, where the density is under 0.001 electrons per bohr³.", "The remaining notes are on the crystal's structure and ground state.", "The magnetic order is undecided, since the lowest states are too close to rank with confidence."]}, "run_times": {"this_property": ["Our DFT code, r²SCAN+rVV10 single point with Bader charges (63 atoms, 96 k-points, spin-polarised): 3.4 min on 16 vCPUs (Intel Xeon)."]}}